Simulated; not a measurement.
{"formula": "C13H8Cu2N3O4", "space_group": "Cc", "property": "surface energy and band edges", "of": {"face": "(0 1 1)", "terminations": ["2 H (out of CuCH2), with CHO at 0.28 Å beneath it as cut", "CuC (out of CuCH2), with CHN at 0.26 Å beneath it as cut"]}, "method": {"name": "r²SCAN+rVV10 on a slab", "program": "dft"}, "notes": ["The cut shares one plane's atoms unevenly between the two sides, and a face that ends in a whole plane can have very different values.", "The cut breaks 1.5 C–C (1.50 Å), 0.8 Cu–N (2.00 Å), 0.8 Cu–O (1.98 Å) and 0.8 C–O (1.25 Å) bonds per nm², for the two new faces together.", "The slab's two sides differ, so its energy and stress are their means, and any pair of numbers is in the order of the terminations.", "The slab is bare and stoichiometric. A learned potential (PET-OMat) chose its cut.", "The remaining notes are on the crystal's structure and ground state.", "r²SCAN binds monovalent Cu in oxides too weakly against divalent Cu and the metal, by about 0.1 eV for each Cu atom in our test against measurement. So it makes Cu₂O unstable against CuO and Cu, though the real one is stable.", "Without a U, the gap in r²SCAN+rVV10 of a compound with moments on an open d shell can be several times too narrow.", "r²SCAN+rVV10 can choose the wrong magnetic order, or give one to a crystal that really has none."], "caution": "Some of these results are doubtful; see the notes after them.", "structure": {"cell": {"a": 4.783, "b": 25.173, "c": 10.656, "beta": 95.97}, "sites": [["Cu", "4a", 0, 0.1131, 0], ["Cu", "4a", 0.0248, 0.131, 0.535], ["C", "4a", 0.046, 0.1895, 0.2112], ["C", "4a", 0.1079, 0.4353, 0.3077], ["C", "4a", 0.1103, 0.4763, 0.7248], ["C", "4a", 0.1331, 0.236, 0.2731], ["C", "4a", 0.1423, 0.3716, 0.0112], ["C", "4a", 0.3355, 0.2675, 0.225], ["C", "4a", 0.351, 0.2034, 0.0601], ["C", "4a", 0.3547, 0.4671, 0.8041], ["C", "4a", 0.4343, 0.3188, 0.2868], ["C", "4a", 0.4485, 0.2501, 0.1169], ["C", "4a", 0.4621, 0.4929, 0.3837], ["C", "4a", 0.4847, 0.026, 0.7279], ["C", "4a", 0.4878, 0.067, 0.1388], ["O", "4a", 0.1093, 0.1536, 0.7368], ["O", "4a", 0.1387, 0.3951, 0.6139], ["O", "4a", 0.2301, 0.0606, 0.0981], ["O", "4a", 0.3297, 0.33, 0.3887], ["N", "4a", 0.1516, 0.174, 0.106], ["N", "4a", 0.3432, 0.4446, 0.3847], ["N", "4a", 0.3976, 0.1276, 0.507], ["H", "4a", 0.016, 0.3961, 0.3109], ["H", "4a", 0.0405, 0.2477, 0.3571], ["H", "4a", 0.1146, 0.2276, 0.579], ["H", "4a", 0.1486, 0.0012, 0.9486], ["H", "4a", 0.2931, 0.035, 0.6684], ["H", "4a", 0.437, 0.1881, 0.9773], ["H", "4a", 0.3853, 0.3357, 0.744], ["H", "4a", 0.4602, 0.4291, 0.8044]], "relaxed_in": "r²SCAN+rVV10", "starting_structure": "a measured one from the Crystallography Open Database", "slab": {"atoms": 300, "thickness_A": 24.4, "surface_cell": {"a": 4.78, "b": 27.34, "gamma": 92.3}}}, "values": {"mean_surface_energy_J_per_m2": null, "ionisation_energy_eV": null, "electron_affinity_eV": null}, "ground_state": {"method": "r²SCAN+rVV10", "program": "dft", "energy_above_hull_meV_per_atom": 252, "magnetic_order": "antiferromagnetic", "kind_of_order_is_decided_in_this_method": false}, "notes_on_the_results": {"notes": ["Those differ slightly, which adds to the error of any difference between the runs, and can by itself fail a check.", "As cut, the slab has an electric field inside, from a polar cut or from charge that passes between its sides, and it wasn't relaxed. Another termination of this face needn't have one. Such a field tilts a slab's levels, and makes its energy depend on its thickness. So its figures are unreliable, and none is given as a value.", "The remaining notes are on the crystal's structure and ground state.", "The magnetic order is undecided, since the lowest states are too close to rank with confidence."], "on_the_method": {"known_error": "None applies, since it gives no value."}}, "run_times": {"this_property": ["The learned potential PET-OMat, first guess at the structure, which DFT may not use (60 atoms): 29 s on 4 vCPUs (AMD EPYC).", "The learned potential PET-OMat, screening and relaxations of candidate slabs, 10 runs: from 10 s (at most 96 atoms) to 23 min (at most 200 atoms, 9 faces) on 16 vCPUs, summing to 61 min.", "r²SCAN+rVV10 single point, 21 runs (spin-polarised): from 41 s (60 atoms, 20 k-points) to 30 min (120 atoms, 60 k-points, cell with vacuum) on 16 vCPUs (Intel Xeon), summing to 3.8 h.", "r²SCAN+rVV10 single point, 3 runs (300 atoms, spin-polarised, cell with vacuum): from 24 min (25 k-points) to 44 min (24 k-points) on 32 vCPUs (Intel Xeon), summing to 92 min.", "r²SCAN+rVV10 single point, 2 runs (spin-polarised, cell with vacuum): 63 min (180 atoms, 48 k-points) and 5.6 h (300 atoms, 25 k-points) on 32 vCPUs (Intel Xeon).", "r²SCAN+rVV10 single point, with its SCF unconverged, 2 runs (300 atoms, 4 k-points, spin-polarised, cell with vacuum): 60 min to 2.8 h each on 32 vCPUs (Intel Xeon).", "r²SCAN+rVV10 single point, out of memory (300 atoms, 4 k-points, spin-polarised, cell with vacuum): 2 s on 32 vCPUs (Intel Xeon).", "r²SCAN+rVV10 single point with band energies (60 atoms, 15 k-points, bands at 1 k-point, spin-polarised): 43 s on 16 vCPUs (Intel Xeon).", "HSE06 single point with band energies (60 atoms, 15 k-points, bands at 1 k-point, spin-polarised): 2.0 min on 32 vCPUs (Intel Xeon).", "Together these used 462 vCPU-hours.", "These runs were for 9 cuts of its faces together."]}}